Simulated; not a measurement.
{"formula": "OsO4", "space_group": "C2/c", "property": "relaxed structure and ground state", "method": {"name": "vdW-DF-cx", "program": "VASP 6.6.1", "in_general": "The crystal is relaxed with density functional theory in VASP, a plane-wave PAW code, using vdW-DF-cx, a nonlocal van der Waals functional, with spin. DFT starts from a learned potential's guess (PET-MAD or PET-OMat) where that lies near the starting structure, and from the starting structure too where the guess goes far. A few collinear magnetic orders are tried wherever a moment survives, and the relaxation keeps the starting symmetry unless such an order lowers it. All this is at 0 K, for perfectly ordered crystals, without zero-point energy, spin–orbit coupling or a Hubbard U. VASP gives the energies, forces and stresses, and our own optimiser moves the atoms and the cell, with the stress corrected for the finite cutoff.", "caveats": ["An early structure has it in C2. This is the later one, in C2/c."]}, "structure": {"cell": {"a": 9.718, "b": 4.636, "c": 8.886, "beta": 116.75}, "sites": [["Os", "4e", 0, 0.2426, 0.25], ["O", "8f", 0.113, 0.029, 0.4174], ["O", "8f", 0.1144, 0.4561, 0.1958]], "relaxed_in": "vdW-DF-cx", "starting_structure": "a calculated one from the Materials Project", "before_relaxation": {"space_group": "C2/c", "cell": {"a": 9.322, "b": 4.436, "c": 8.466, "beta": 116.43}, "sites": [["Os", "4e", 0, 0.2467, 0.25], ["O", "8f", 0.1172, 0.0232, 0.4252], ["O", "8f", 0.1192, 0.47, 0.1927]]}}, "values": {"volume_Å3_per_atom": 17.88, "density_g_per_cm3": 4.72, "formation_energy_eV_per_atom": -0.996, "band_gap_eV": 3.47, "least_direct_gap_eV": 3.51, "magnetic_order": "none"}, "notes_on_the_results": {"notes": ["Relaxed OsO₄: space group C2/c, 10 atoms in the primitive cell, 17.88 Å³ per atom, 4.72 g/cm³", "Neighbours: Os has 4 O at 1.71 Å [OsO₄ tetrahedron]. O1 has 1 Os at 1.71 Å. O2 has 1 Os at 1.71 Å.", "The strongest bonds, judged by their lengths, form separate OsO₄ groups, and the shortest contact between those is O–O at 3.15 Å.", "Formation energy: −0.996 eV per atom, from hcp Os (space group P6_3/mmc) and O₂ molecules.", "Magnetism: no moments survive from a start with parallel spins.", "Band gap (vdW-DF-cx): 3.47 eV, indirect, from the zone-boundary point k = (0.5, 0.5, −0.5) to the zone-boundary point k = (1, 0, 0). The least direct gap is 3.51 eV, at the zone-boundary point k = (1, 0, 0). Here k is in the reciprocal axes of the conventional cell."]}, "run_times": {"this_calculation": ["VASP, vdW-DF-cx single point (10 atoms, 30 k-points, spin-polarised, light settings): 34 s on 16 vCPUs (AMD EPYC).", "The learned potential PET-OMat, finite-difference Hessian to precondition DFT's relaxation, 2 runs (10 atoms): 8 s each on 4 vCPUs (AMD EPYC).", "VASP, vdW-DF-cx relaxation, 2 runs (10 atoms): 3.1 min (30 k-points, 7 steps) and 3.3 min (120 k-points, 3 steps) on 16 vCPUs.", "VASP, vdW-DF-cx single point with band energies (10 atoms, 64 k-points, bands at 126 k-points): 1.9 min on 16 vCPUs (AMD EPYC).", "Together these used 2.4 vCPU-hours."]}}